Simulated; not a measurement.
{"formula": "KTcO4", "space_group": "I4_1/a", "property": "elastic stiffness", "method": {"name": "r²SCAN, from the stresses under strains of about 1% with the atoms relaxed, at 0 K", "program": "dft", "known_error": "In our tests of r²SCAN on semiconductors and insulators without moments, the bulk modulus was typically 6% from the measured one (167 crystals), and the shear modulus 4%, mostly too high (57)."}, "notes": ["The constants are the independent ones, in Voigt's notation, with x along a and y in the plane of a and b.", "The first three moduli are a polycrystal's, as Hill's means of Reuss's and Voigt's bounds, and they give the sound speeds and the Debye temperature. The hydrostatic bulk modulus is a single crystal's, in the limit of zero pressure. The minimum conductivity is Cahill's estimate of what vibrations alone would carry in the same solid fully disordered, at high temperature, and isn't the crystal's.", "An elastically stable crystal can still have unstable vibrations.", "The remaining notes are on the crystal's structure and ground state.", "The gap in r²SCAN is typically 20 to 30% too narrow, by our tests."], "caution": "The crystal's structure or ground state is in some doubt; see the notes after the results.", "structure": {"origin_choice": 2, "cell": {"a": 5.657, "c": 12.62}, "sites": [["K", "4a", 0, 0.25, 0.125], ["Tc", "4b", 0, 0.25, 0.625], ["O", "16f", 0.1198, 0.0314, 0.7024]], "relaxed_in": "r²SCAN", "starting_structure": "a calculated one from the Materials Project"}, "values": {"bulk_modulus_GPa": 25.1, "shear_modulus_GPa": 13.1, "young_modulus_GPa": 33.5, "poisson_ratio": 0.28, "elastically_stable": true, "elastic_constants_GPa": {"C11": 39.4, "C12": 18.6, "C13": 17.5, "C33": 39.8, "C44": 15.4, "C66": 15.5, "C16": -4.0}, "density_g_per_cm3": 3.31, "hydrostatic_bulk_modulus_GPa": 25.1, "bulk_modulus_bounds_GPa": [25.1, 25.1], "shear_modulus_bounds_GPa": [12.6, 13.6], "universal_anisotropy_index": 0.38, "bulk_over_shear_modulus": 1.91, "young_moduli_along_x_y_z_GPa": [26.0, 26.0, 29.2], "linear_compressibilities_along_x_y_z_per_TPa": [13.1, 13.1, 13.6], "longitudinal_sound_speed_km_per_s": 3.59, "transverse_sound_speed_km_per_s": 1.99, "mean_sound_speed_km_per_s": 2.22, "debye_temperature_K": 258, "minimum_lattice_thermal_conductivity_W_per_m_K": 0.64}, "ground_state": {"method": "r²SCAN", "program": "dft", "energy_above_hull_meV_per_atom": 0, "magnetic_order": "none"}, "notes_on_the_results": {"notes": ["The remaining notes are on the crystal's structure and ground state.", "Learned potentials relaxed some other structures of this formula and put them higher, and DFT didn't calculate them, so one may still be lower."]}, "run_times": {"this_property": ["r²SCAN relaxation in a fixed cell for the elastic constants, 5 runs (12 atoms, 5×5×5 k-mesh): from 9 s (1 step) to 47 s (5 steps) on 4 vCPUs (Intel Xeon), summing to 2.6 min."]}}